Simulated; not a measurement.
{"formula": "BAs", "space_group": "F-43m", "property": "relaxed structure and ground state", "method": {"name": "HSEsol", "program": "dft", "in_general": "The crystal is relaxed with density functional theory in a plane-wave PAW code, using HSEsol, a hybrid of PBEsol with a quarter of exact exchange at short range, with spin. DFT starts from a learned potential's guess (PET-MAD or PET-OMat) where that lies near the starting structure, and from the starting structure too where the guess goes far. A few collinear magnetic orders are tried wherever a moment survives, and the relaxation keeps the starting symmetry unless such an order lowers it. All this is at 0 K, for perfectly ordered crystals, without zero-point energy, spin–orbit coupling, a Hubbard U or long-range dispersion forces. Here r²SCAN relaxes each crystal first and searches its magnetic orders. HSEsol then relaxes it again on a coarser k-mesh, and its energy is corrected to the usual mesh by the change that r²SCAN shows between the two. In HSE06, where we tested it, that leaves an error of about 2 meV per atom in an insulator, and up to 20 in a metal. Where both functionals give a crystal no moments and a gap of over 0.15 eV, and r²SCAN shows that the coarser mesh displaces its structure, that is corrected in the same way.", "caveats": ["HSEsol keeps HSE06's screening length, which HSE06's authors chose partly by its agreement with 13 solids' measured band gaps, and this crystal may have been among them."]}, "structure": {"cell": {"a": 4.747}, "sites": [["B", "4a", 0, 0, 0], ["As", "4c", 0.25, 0.25, 0.25]], "relaxed_in": "HSEsol", "starting_structure": "a measured one from the Crystallography Open Database", "before_relaxation": {"space_group": "F-43m", "cell": {"a": 4.777}, "sites": [["B", "4a", 0, 0, 0], ["As", "4c", 0.25, 0.25, 0.25]]}}, "values": {"volume_Å3_per_atom": 13.37, "density_g_per_cm3": 5.32, "formation_energy_eV_per_atom": -0.133, "band_gap_eV": 1.75, "least_direct_gap_eV": 4.11, "magnetic_order": "none"}, "measured": ["Measured at an unlisted temperature: a = 4.777 Å (Wyckoff, Crystal Structures, volume 1, 1963; COD 9008833). The relaxed volume is 1.9% smaller."], "notes_on_the_results": {"notes": ["Relaxed BAs: space group F-43m, 2 atoms in the primitive cell, 13.37 Å³ per atom, 5.32 g/cm³", "Neighbours: B has 4 As at 2.06 Å. As has 4 B at 2.06 Å.", "Formation energy: −0.133 eV per atom, from α-rhombohedral B (space group R-3m) and black As (space group Cmce; HSEsol puts this form 19 meV per atom lower than grey As).", "Magnetism: no moments.", "r²SCAN had relaxed the crystal to 13.69 Å³ per atom.", "Band gap (HSEsol): 1.75 eV, indirect, from Γ to a point near k = (0.78, 0, 0). The least direct gap is 4.11 eV, at Γ. On this structure r²SCAN's gap is 1.35 eV, and its least direct gap is 3.46 eV. Here k is in the reciprocal axes of the conventional cell."]}, "run_times": {"this_calculation": ["r²SCAN single point, 4 runs (2 atoms): from 1 s (11×11×11 k-mesh) to 2 s (7×7×7 k-mesh, spin-polarised) on 4 vCPUs (Intel Xeon), summing to 5 s.", "r²SCAN relaxation (2 atoms, 7×7×7 k-mesh, 3 steps): 2 s on 4 vCPUs (Intel Xeon).", "HSEsol relaxation (2 atoms, 6×6×6 k-mesh, 4 steps): 9 s on 16 vCPUs (Intel Xeon).", "r²SCAN single point with band energies, 2 runs (2 atoms, 7×7×7 k-mesh): 1 s (bands at 73 k-points) and 1 s (bands at 8 k-points) on 4 vCPUs (Intel Xeon).", "HSEsol single point with band energies (2 atoms, 8×8×8 k-mesh, bands at 2 k-points): 5 s on 16 vCPUs (Intel Xeon).", "Together these used 4.3 vCPU-minutes."]}}